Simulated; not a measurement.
{"material": "amorphous Sb₃₅Te₆₅", "family": "selector and phase-change alloys", "design": {"base": "Sb", "second": "Te", "second_percent": 65, "third": null, "third_percent": 0, "fourth": null, "fourth_percent": 0}, "nominal_atomic_percent": {"Sb": 35.0, "Te": 65.0}, "method": "One cell of this glass, which learned potentials quenched from the melt and DFT then relaxed. One cell's values scatter about the glass's. The melts were cooled under a load, which was chosen to bring six trial glasses near their measured densities. So fast a quench leaves more disorder than a real glass has, and the composition may really crystallise or unmix. The cells were relaxed in r²SCAN+rVV10 at one k-point, without spin, first by VASP and then more tightly by our DFT code, which moved this cell's atoms by up to 0.52 Å. The density, the neighbours, the spectrum and HSE06's levels are our DFT code's, of the cells as it left them. The moduli, the formation energy and any dielectric constant are VASP's, of the cells as VASP had left them. A cell counts as relaxed if no force is over 0.15 eV/Å. A learned potential proposes how the ions follow a strain or a field, and directions in which it slides are pinned. That can leave one cell's modulus a fifth too high. The moduli are Voigt's averages, an upper bound. Neighbours are counted within 0.4 Å of the sum of their covalent radii but not across four-membered rings, and their means are over the atoms. The mean bond length averages each kind of bond's median. The formation energy is from the elements' crystals and molecules, whose runs had their own cutoff and k-meshes, with no correction. The electrons' responses are plain r²SCAN's. The spectrum is our DFT code's, of independent electrons on a 2×2×2 mesh, with the empty bands raised by HSE06's shift. Tauc's line is fitted where α is 100,000 to 400,000 per cm. The index is at 1550 nm, from that spectrum alone. The index leaves out the defects' absorption, below the Tauc gap or under 0.25 eV in r²SCAN. From that cut up to the foot of the range of Tauc's fit, or to 0.2 eV above the cut if that is higher, ε₂ is capped by a curve of Tauc's form, (1 − cut/E)², which is scaled to meet the spectrum there, so that ε₂ falls to zero with no step. That shape is a choice. The cut, and the share of ε₂ that the cap keeps, are the whole glass's. A nearly gapless cell's index can be a fifth from the others'. In plain r²SCAN this cell's gap is 0.30 eV at Γ, but 0.14 eV on the spectrum's mesh, so a gap at Γ overstates its band gap.", "check_against_measurements": {"summary": "Against measurements on chalcogenide films and glasses, this method's mean error, and its root-mean-square error in a change, were: density 3% low and 4% (32 cases, and 1 with no value); Young's modulus 14% low and 20% (32 cases); index 7% high and 11% (18 cases); dielectric constant κ 4% high and 24% (8 cases, and 2 with no value); Tauc gap 22% low and 29% (27 cases). Over amorphous materials of all sorts, they were 1% high and 2% for 50 bond lengths, and 1% high and 13% for 53 coordination numbers. Between like materials the Tauc gap did no better than predicting no change. There were too few cases to judge dielectric constant κ. No formation energy or thermal conductivity was compared. The check didn't have the cap on the spectrum, or our DFT code's relaxation, spectra and levels, so the errors with those are untested.", "properties": {"density": {"bar": "met", "least_change_taken_as_resolved": "10%"}, "Young's modulus": {"bar": "missed, with an error in a change of 20%, against a bar of 13% and 44% for predicting no change", "least_change_taken_as_resolved": "22%"}, "refractive index": {"bar": "missed, with an error in a change of 11%, against a bar of 3.5% and 22% for predicting no change", "least_change_taken_as_resolved": "13%"}, "mean bond length": {"bar": "missed, with an error in a change of 2.7% among films, against a bar of 2% and 22% for predicting no change", "least_change_taken_as_resolved": "4%"}, "mean coordination number": {"bar": "missed, with an error in a change of 13% (15% among films), against a bar of 10% and 69% for predicting no change", "least_change_taken_as_resolved": "17%"}}, "failed": {"Tauc gap, between like materials": "an error in a change of 29%, against a bar of 9% and 24% for predicting no change"}}, "atoms_in_the_cell": {"Sb": 34, "Te": 63}, "density_g_per_cm3": 5.92, "youngs_modulus_gpa": null, "mean_coordination": 2.68, "mean_bond_length_angstrom": 2.894, "formation_energy_ev_per_atom": 0.003, "refractive_index": 5.194, "tauc_gap_ev": 0.572, "bulk_modulus_gpa": null, "shear_modulus_gpa": null, "hse06_gap_between_levels_at_gamma_ev": 0.468, "failures": ["It gave no response to a field. As VASP had left it, its gap in r²SCAN is under 0.25 eV, which is too narrow for a finite field."], "structure_from_the_learned_potential": {"cubic_cell_side_angstrom": 14.87, "positions_angstrom": {"Sb": [[0.803, 5.08, 4.77], [1.588, 1.391, 13.487], [7.125, 3.27, 1.433], [10.97, 4.346, 13.956], [7.749, 13.991, 0.507], [3.604, 2.178, 9.831], [11.346, 4.345, 8.08], [1.78, 9.146, 9.078], [10.162, 14.639, 9.869], [2.428, 13.349, 10.13], [7.293, 6.637, 6.124], [7.844, 3.397, 10.124], [11.406, 7.945, 0.786], [14.344, 1.602, 2.265], [4.709, 9.663, 3.873], [9.207, 10.072, 4.28], [8.875, 7.261, 12.058], [5.723, 10.339, 14.548], [5.109, 6.303, 9.737], [3.465, 2.031, 2.962], [12.204, 8.705, 9.484], [12.283, 0.627, 13.356], [5.762, 10.263, 10.193], [11.574, 6.256, 5.831], [4.354, 6.036, 2.96], [4.337, 13.328, 2.156], [9.726, 10.987, 13.467], [3.967, 13.001, 6.308], [1.527, 10.377, 1.226], [14.225, 10.027, 5.959], [3.53, 4.321, 14.138], [14.178, 1.208, 9.785], [8.179, 13.826, 6.438], [12.335, 0.252, 6.178]], "Te": [[2.294, 6.39, 10.512], [9.251, 4.827, 5.11], [12.629, 10.442, 14.639], [11.877, 6.723, 12.793], [8.565, 8.564, 14.816], [5.382, 3.872, 11.552], [11.855, 10.625, 7.412], [5.788, 3.708, 3.98], [6.922, 7.669, 3.428], [12.441, 14.415, 1.602], [5.723, 5.754, 0.405], [1.248, 11.57, 7.478], [5.043, 13.249, 8.984], [13.607, 5.453, 9.455], [1.803, 0.463, 8.117], [13.012, 4.623, 3.932], [8.29, 4.499, 13.049], [14.048, 2.983, 14.616], [3.576, 8.455, 1.129], [9.384, 1.424, 7.287], [11.455, 13.016, 11.949], [4.029, 4.366, 7.717], [12.812, 13.73, 8.586], [8.432, 6.131, 9.185], [14.739, 14.25, 12.479], [0.578, 8.096, 3.37], [14.363, 10.051, 10.742], [6.068, 11.123, 6.025], [11.661, 8.886, 3.619], [4.792, 8.662, 7.95], [9.808, 9.757, 10.645], [13.599, 11.922, 3.91], [3.126, 10.362, 11.28], [9.037, 1.147, 13.723], [2.029, 4.437, 1.824], [11.747, 2.385, 11.072], [2.937, 7.868, 5.383], [2.527, 11.759, 3.683], [6.56, 11.531, 2.237], [3.867, 0.025, 12.078], [1.593, 14.839, 1.423], [8.702, 12.355, 8.79], [0.111, 6.604, 7.321], [10.336, 12.744, 4.946], [2.646, 7.013, 13.203], [1.301, 3.211, 11.175], [6.378, 2.745, 7.631], [14.251, 6.901, 1.08], [10.095, 5.184, 1.653], [3.281, 12.044, 14.41], [7.648, 0.491, 11.407], [1.754, 2.425, 5.292], [10.801, 1.914, 1.899], [8.416, 0.843, 2.944], [5.315, 0.078, 4.516], [5.129, 1.609, 0.273], [13.576, 2.664, 7.248], [6.029, 8.05, 12.106], [14.773, 8.692, 13.779], [9.96, 12.324, 1.18], [9.064, 8.741, 6.827], [7.093, 12.232, 12.815], [14.817, 14.245, 4.916]]}}, "structure_relaxed_by_dft": {"cubic_cell_side_angstrom": 15.061, "positions_angstrom": {"Sb": [[0.788, 5.214, 5.003], [1.653, 1.591, 13.491], [7.324, 3.252, 1.523], [11.076, 4.527, 14.153], [7.85, 14.179, 0.399], [3.925, 2.1, 9.681], [11.504, 4.302, 7.973], [1.335, 9.343, 9.403], [10.357, 14.686, 10.038], [2.41, 13.58, 10.201], [7.461, 6.584, 6.396], [8.084, 3.293, 10.107], [11.64, 8.102, 0.791], [14.614, 1.889, 1.933], [4.783, 9.83, 3.943], [9.234, 10.059, 4.322], [8.753, 7.573, 12.598], [5.821, 10.486, 14.773], [5.317, 6.002, 9.903], [3.539, 2.079, 2.898], [12.325, 9.158, 9.591], [12.446, 0.911, 13.459], [5.505, 10.011, 10.268], [11.741, 6.336, 5.872], [4.542, 6.077, 3.071], [4.415, 13.546, 2.227], [10.016, 11.233, 13.697], [4.127, 13.006, 6.489], [1.682, 10.559, 1.364], [14.095, 10.175, 5.955], [3.807, 4.297, 14.387], [14.223, 1.338, 9.725], [7.973, 13.689, 6.594], [12.697, 0.051, 6.185]], "Te": [[2.314, 6.045, 10.922], [9.388, 4.937, 5.105], [12.908, 10.855, 14.968], [11.987, 6.937, 13.026], [8.715, 8.839, 0.119], [5.658, 3.567, 11.645], [11.847, 11.035, 7.518], [5.887, 3.625, 3.991], [6.829, 7.754, 3.608], [12.742, 14.833, 1.473], [5.907, 5.836, 0.543], [1.189, 11.435, 7.489], [5.057, 13.328, 9.188], [13.563, 5.477, 9.523], [1.824, 0.436, 8.171], [13.244, 4.749, 4.021], [8.387, 4.842, 13.237], [14.203, 3.24, 14.538], [3.65, 8.572, 1.227], [9.411, 1.062, 7.08], [11.637, 13.3, 12.206], [4.355, 4.324, 7.74], [13.205, 13.901, 8.721], [8.304, 6.148, 9.295], [14.881, 14.72, 12.479], [0.63, 8.438, 3.568], [14.312, 10.583, 11.045], [6.1, 10.982, 6.297], [11.809, 9.14, 3.663], [4.348, 8.328, 8.224], [9.814, 9.989, 10.622], [13.704, 12.22, 4.013], [2.966, 10.435, 11.471], [9.111, 1.219, 13.814], [2.19, 4.28, 1.72], [11.751, 2.394, 11.047], [2.883, 8.084, 5.464], [2.569, 12.05, 3.769], [6.624, 11.766, 2.257], [3.83, 0.115, 12.145], [1.589, 0.126, 1.022], [8.87, 12.259, 9.196], [0.156, 6.584, 7.55], [10.04, 12.755, 4.979], [2.313, 6.703, 13.608], [1.518, 3.383, 10.661], [6.913, 2.558, 7.596], [14.539, 7.21, 1.182], [10.491, 5.508, 1.657], [3.443, 12.284, 14.719], [7.866, 0.431, 11.454], [1.832, 2.58, 5.254], [11.001, 1.875, 2.095], [8.584, 0.818, 2.969], [5.72, 14.869, 4.934], [5.33, 1.665, 0.302], [13.651, 2.6, 7.093], [5.845, 8.057, 12.408], [14.898, 9.042, 14.088], [10.14, 12.584, 1.127], [9.176, 8.779, 6.907], [7.261, 12.379, 13.083], [0.099, 14.438, 4.928]]}}, "structure_as_vasp_had_left_it": {"cubic_cell_side_angstrom": 15.041, "positions_angstrom": {"Sb": [[0.743, 5.193, 5.02], [1.661, 1.558, 13.508], [7.321, 3.271, 1.531], [11.064, 4.438, 14.164], [7.813, 14.154, 0.407], [3.84, 2.086, 9.658], [11.331, 4.419, 8.085], [1.425, 9.296, 9.307], [10.379, 14.704, 10.012], [2.422, 13.516, 10.198], [7.533, 6.556, 6.554], [8.044, 3.307, 10.155], [11.614, 8.067, 0.749], [14.572, 1.879, 1.967], [4.777, 9.799, 3.95], [9.216, 10.097, 4.301], [8.814, 7.51, 12.487], [5.741, 10.46, 14.705], [5.089, 5.97, 9.833], [3.537, 2.081, 2.934], [12.288, 9.127, 9.46], [12.46, 0.852, 13.456], [5.578, 10.013, 10.228], [11.7, 6.372, 5.911], [4.557, 6.065, 3.117], [4.399, 13.519, 2.215], [9.949, 11.216, 13.644], [4.095, 12.989, 6.472], [1.633, 10.538, 1.349], [14.03, 10.187, 5.882], [3.812, 4.323, 14.411], [14.273, 1.339, 9.727], [7.963, 13.714, 6.584], [12.712, 0.147, 6.193]], "Te": [[2.315, 6.092, 10.92], [9.377, 4.926, 5.119], [12.86, 10.774, 14.87], [12.018, 6.837, 13.026], [8.706, 8.788, 0.044], [5.587, 3.598, 11.631], [11.82, 11.147, 7.479], [5.909, 3.631, 4.025], [6.838, 7.735, 3.722], [12.714, 14.784, 1.472], [5.927, 5.861, 0.576], [1.189, 11.427, 7.435], [5.072, 13.316, 9.161], [13.488, 5.566, 9.598], [1.839, 0.375, 8.128], [13.174, 4.661, 4.116], [8.376, 4.803, 13.221], [14.204, 3.218, 14.528], [3.62, 8.541, 1.231], [9.346, 1.148, 7.097], [11.64, 13.262, 12.165], [4.158, 4.298, 7.686], [13.221, 13.878, 8.693], [8.809, 6.086, 9.257], [14.897, 14.616, 12.546], [0.588, 8.376, 3.563], [14.322, 10.443, 10.968], [6.114, 10.992, 6.261], [11.791, 9.165, 3.636], [4.414, 8.354, 8.132], [9.813, 9.981, 10.584], [13.669, 12.248, 3.947], [3.024, 10.42, 11.418], [9.122, 1.197, 13.82], [2.185, 4.307, 1.77], [11.789, 2.381, 11.045], [2.86, 8.033, 5.475], [2.546, 12.02, 3.756], [6.583, 11.688, 2.213], [3.842, 0.097, 12.124], [1.607, 0.139, 1.087], [8.861, 12.273, 9.158], [0.073, 6.626, 7.576], [10.045, 12.818, 4.954], [2.508, 6.885, 13.608], [1.425, 3.392, 10.682], [6.847, 2.583, 7.629], [14.528, 7.163, 1.16], [10.451, 5.458, 1.669], [3.373, 12.256, 14.677], [7.878, 0.422, 11.449], [1.797, 2.547, 5.258], [10.978, 1.86, 2.107], [8.548, 0.804, 2.973], [5.674, 14.85, 4.872], [5.31, 1.697, 0.296], [13.649, 2.644, 7.208], [5.911, 7.999, 12.301], [14.907, 8.982, 14.028], [10.105, 12.557, 1.113], [9.223, 8.813, 6.902], [7.19, 12.381, 13.038], [0.095, 14.465, 4.874]]}}, "notes_on_the_results": {"why_null": "Values of youngs_modulus_gpa, bulk_modulus_gpa and shear_modulus_gpa that aren't known to be sound are left out."}, "run_times": ["melt and quench on a learned NEP in LAMMPS, and an anneal on PET-MAD-S 1.6, 6 runs (97 to 102 atoms): 1,149 to 1,342 s each on 4 vCPUs (AMD EPYC).", "r²SCAN+rVV10 relaxation in our DFT code, 6 runs (97 to 102 atoms): 155 to 492 s each on 8 vCPUs (AMD EPYC, Intel Xeon).", "r²SCAN optical spectrum and HSE06 levels in our DFT code, 6 runs (97 to 102 atoms): 133 to 451 s each on 16 vCPUs (AMD EPYC, Intel Xeon)."]}